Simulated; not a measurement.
{"property": "binding energies and charge levels of a defect pair", "host": "4H-SiC", "formula": "SiC", "space_group": "P6_3mc", "defect": "Ge on a site of Si next to Ge on a site of Si", "symbol": "Ge_Si–Ge_Si", "method": "The defects' values and the gaps are calculated by DFT, and not measured. The main ones are the hybrid HSE06's, with r²SCAN's beside them where those were obtained. The program is the DFT code, a plane-wave PAW code, at 420 eV, with one mean-value k-point in each supercell. In every functional the cell is held at r²SCAN's lattice, and the host's sites and the distances between them are r²SCAN's. At each charge r²SCAN relaxed many starts in the small cell (sites, bonds made or broken, spins and random moves), and the best of those in the main cell. HSE06 then relaxed the best few at the charges that might be stable, with further starts where a carrier might settle on one atom. In the main cell the lowest states' energies add r²SCAN's change from that k-point to a 2×2×2 mesh. Charged cells have Kumagai and Oba's correction (Phys. Rev. B 89, 195205), by our own code, with the static permittivity. Band edges are the perfect crystal's in the same functional, a hybrid's from a coarse mesh plus r²SCAN's change to a fine one, and they aren't shifted to the measured gap. As a check of the size, r²SCAN's lowest structures were relaxed again in the large cell. There is no spin–orbit coupling, dispersion term or vibrational energy. Each run's spin is collinear and fixed. Open shells with no net spin were tried only on dangling bonds in a covalent crystal, or where some moments had turned over by themselves. Holes on separate anions were mostly tried only with parallel spins, so their net spin is undecided.", "known_error": "Against 60 measured levels of pairs, most of them in Si and none a deep one in an oxide, this method's HSE06 missed by 0.09 eV on average and by at most 0.42, so close levels or spins may be in the wrong order, and 14 of the 60 came out metastable or at or beyond a band's edge. Against 18 measured binding energies HSE06 missed by 0.21 eV on average and by at most 0.74, nearly always binding too strongly. Other functionals' values weren't checked against measurements. Levels in wide-gap oxides and nitrides are probably less sure, since they move with the share of exact exchange. The large cell moved about 95% of r²SCAN's levels and bindings by 0.09 eV or less, though it tends to move a layered host's further. Searching 61 defects again, with three times the random moves, found a lower state in HSE06 for 5 of them, by 0.2 to 0.5 eV, and at 7 of 183 stable charges.", "definitions": "The two parts are nearest neighbours of their kinds of site, and an interstitial lies beside its partner or on an atom beside it. A binding energy is the separate parts' energy less the pair's, so it's positive where they attract. At a fixed charge the parts share it in the cheapest way that their counted states allow, which may leave a hole (h⁺) or an electron (e⁻) to the crystal. At a given Fermi level each has its own stable charge, and electrons come and go at that level. A neutral defect is the lowest of its neutral state and its charged ones with their carriers given to the crystal, at the band's edge or self-trapped. Each charge has the lowest sites, shape and spin that were found for it, so a level may join states on unlike sites. Levels are thermodynamic. Stable charges, structures and unlabelled values are HSE06's. A level at or just beyond an edge is of a localised state, and may lie inside the real gap, above all where HSE06's is too narrow. Another functional's values are for the same charges, from its own valence band, and may lie outside its own gap. They're left out where no such state was obtained in it, or its lowest isn't counted. A state isn't counted if a carrier has over 30% of its weight spread on the far half of the atoms, so shallow, hydrogen-like levels are missing, and such a donor or acceptor shows as charged across the gap. Nor is one in which the host breaks down at an extreme charge, by joining its anions with more holes than the parts bring or by further atoms leaving their sites, though most that have a milder charge's shape do count, as do most pairs with v_O at +2. Such states weren't searched in full. A state's energy is its cell's less the perfect cell's, with its electrons exchanged at the valence band's top and no reservoir for its atoms. Its nearest atoms are in Å from its middle. An atom's moment is the spin in its share of the cell, which can be a neighbour's dangling bond's. A small v is a vacancy.", "notes_with_values_in_HSE06_unless_they_name_another_method": [], "band_gap_eV": {"HSE06": 3.14, "r2SCAN": 2.6}, "binding_energies": {"at_fixed_charge": [{"reaction": "Ge_Si(0) + Ge_Si(0) → Ge_Si–Ge_Si(0)", "binding_eV": {"HSE06": -0.03, "r2SCAN": -0.03, "r2SCAN_in_the_large_cell": -0.02}}], "by_fermi_level_in_HSE06": [{"fermi_level": "the valence band's top", "reaction": "Ge_Si(0) + Ge_Si(0) → Ge_Si–Ge_Si(0)", "binding_eV": {"HSE06": -0.03}}, {"fermi_level": "mid-gap", "reaction": "Ge_Si(0) + Ge_Si(0) → Ge_Si–Ge_Si(0)", "binding_eV": {"HSE06": -0.03}}, {"fermi_level": "the conduction band's bottom", "reaction": "Ge_Si(0) + Ge_Si(0) → Ge_Si–Ge_Si(0)", "binding_eV": {"HSE06": -0.03}}], "between_neutral_defects_in_HSE06": {"binding_eV": {"HSE06": -0.03}, "with_their_carriers_in_the_crystal": []}}, "stable_charges_in_HSE06": [0], "charge_transition_levels": [], "parts_alone": {"Ge_Si": {"stable_charges_in_HSE06": [0], "charge_transition_levels": []}}, "states": [{"method": "HSE06, with r²SCAN's change to the finer mesh in its energy", "charge": 0, "stable_for_fermi_levels_eV": [0.0, 3.14], "net_spin_μB": 0, "structure": "One Ge lies on a 4-fold site of Si, with 4 C at 1.94 to 1.96 Å. One Ge lies on a 4-fold site of Si, with 4 C at 1.94 to 1.96 Å. Those two atoms are 3.11 Å apart.", "energy_eV": {"HSE06": -7316.38}, "of_which_Kumagai_Oba_correction_eV": 0, "nearest_atoms": ["Ge 0.78 -1.34 0.00", "Ge -0.78 1.34 0.00", "C 0.82 0.48 -0.68", "C 2.37 -2.26 -0.66", "C -0.77 3.18 -0.65", "C -0.83 -2.25 -0.65", "C -2.37 0.41 -0.65", "C 0.77 -1.33 1.96", "C -0.77 1.33 1.96"], "next_state_found": {"method": "HSE06, with r²SCAN's change to the finer mesh in its energy", "higher_by_eV": {"HSE06": 0.02}, "net_spin_μB": 0, "structure": "One Ge lies on a 4-fold site of Si, with 4 C at 1.94 to 1.95 Å. One Ge lies on a 4-fold site of Si, with 4 C at 1.95 to 1.96 Å. Those two atoms are 3.12 Å apart."}}], "search": {"charges_tried": [-2, -1, 0, 1, 2], "r2SCAN_relaxations_in_the_small_cell": 269, "r2SCAN_relaxations_in_the_main_cell": 8, "HSE06_relaxations": 3}, "host_crystal": {"lattice": "relaxed in r²SCAN", "primitive_cell_Å": ["3.0775 0.0000 0.0000", "-1.5388 2.6652 0.0000", "0.0000 0.0000 10.0765"], "atoms_Å": ["Si 0.0000 0.0000 10.0762", "Si 0.0000 0.0000 5.0380", "Si 0.0000 1.7768 2.5194", "Si 1.5388 0.8884 7.5577", "C 0.0000 0.0000 1.8885", "C 0.0000 0.0000 6.9268", "C 0.0000 1.7768 4.4143", "C 1.5388 0.8884 9.4526"], "static_permittivity_in_r2SCAN_xx_yy_zz": [9.7, 9.7, 10.4], "supercells": {"small": {"atoms": 96, "nearest_image_Å": 10.7}, "main": {"atoms": 160, "nearest_image_Å": 12.3, "matrix": [[0, 4, 0], [2, -1, -1], [-5, -2, 0]], "k_point": [0.188, 0.145, 0.25]}, "large": {"atoms": 320, "nearest_image_Å": 15.9}}}, "run_times": ["search of many r²SCAN relaxations, four at a time, in the small cell, 6 runs (96 atoms): 594 to 1,161 s each on 16 vCPUs (AMD EPYC).", "r²SCAN relaxation, in the main cell, 9 runs: 28 to 67 s each on 8 vCPUs (AMD EPYC).", "HSE06 band edges, in the primitive cell (8 atoms): 8 s on 32 vCPUs (AMD EPYC).", "r²SCAN band edges, in the primitive cell, 2 runs (8 atoms): 6 to 10 s each on 32 vCPUs (AMD EPYC).", "HSE06 relaxation, in the main cell, 4 runs: 5 s each on one H100.", "r²SCAN single point, in the main cell on 2×2×2 k-points, 7 runs: 32 to 41 s each on 16 vCPUs (AMD EPYC).", "r²SCAN single point, in the main cell, 3 runs: 22 to 23 s each on 8 vCPUs (AMD EPYC).", "r²SCAN relaxation, in the large cell: 31 s on 32 vCPUs (AMD EPYC).", "r²SCAN relaxation, in the large cell: 4 s on one H100."]}